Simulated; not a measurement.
{"formula": "Tl3CrNp3Se8", "space_group": "R-3m", "property": "relaxed structure and formation energy", "method": {"name": "r²SCAN+rVV10", "program": "dft", "known_error": "On compounds of Pa to Cm in our tests, with or without rVV10, it missed over 50 measured formation enthalpies by 0.07 to 0.08 eV per atom and 147 volumes by 2.2% on average."}, "notes": ["A learned potential took the relaxation's first steps, and DFT finished it. No distortion of lower symmetry was looked for, except any that an order of spins or orbitals brings, so the crystal may be unstable against one.", "The values with spin–orbit coupling rest on a further run, with no atom moved and the spins started along c. All the others leave it out. With Pa to Cm we haven't tested the coupling's effect on the formation energy against measurement, and it can differ much between functionals and between programs.", "The hull is built from a list of measured and predicted phases of these elements, in the same method. Most of those were relaxed by a learned potential and then loosely by DFT, which in a few left the potential's cell as it was.", "In our tests the cohesive energies of 22 transition metals missed by 0.4 eV per atom on average, and a compound carries its elements' errors in proportion.", "In our tests the cohesive energies of Th to Cm missed by up to 1 eV per atom.", "Without spin–orbit coupling, which lowers free atoms of Tl, Pb, Bi and Po, the cohesive energy is too high.", "The states at the Fermi level are averaged over about 0.1 eV.", "A label such as Se1 counts that element's sites, in the structure's order.", "Our list of phases has no other structure of this formula, so none was compared.", "A partly filled 5f shell has several states in r²SCAN, and a calculation can end in one that is up to 0.1 eV per atom above the lowest, with another gap and another ranking of the magnetic orders.", "The moments on neptunium are the spins alone, without the orbital moment, which opposes the spin and is usually as large or larger. The real moments on neptunium, and their order, may be quite different, or they may vanish.", "Neptunium has no stable isotope, so this crystal is radioactive.", "r²SCAN puts the filled 5f levels of neptunium too high and the empty ones too low, which can close a gap.", "Without a U, r²SCAN+rVV10 can turn an insulating sulfide or selenide with moments into a metal, as r²SCAN did GaV₄S₈ in our tests, though most such metals had no gap in HSE06 either.", "r²SCAN+rVV10 can give a metal moments that are too large, or that the real one lacks, and can choose the wrong order."], "caution": "Some of these results are doubtful; see the notes after them.", "structure": {"cell": {"a": 8.136, "c": 23.466}, "sites": [["Tl", "9d", 0.5, 0, 0.5], ["Cr", "3a", 0, 0, 0], ["Np", "9e", 0.5, 0, 0], ["Se", "6c", 0, 0, 0.2624], ["Se", "18h", 0.1542, 0.8458, 0.0648]], "relaxed_in": "r²SCAN+rVV10", "before_relaxation": {"source": "a calculated one from the Alexandria database", "space_group": "R-3m", "cell": {"a": 8.144, "c": 23.68}, "sites": [["Tl", "9d", 0.5, 0, 0.5], ["Cr", "3a", 0, 0, 0], ["Np", "9e", 0.5, 0, 0], ["Se", "6c", 0, 0, 0.2643], ["Se", "18h", 0.1559, 0.8441, 0.0636]]}}, "values": {"formation_energy_eV_per_atom": -1.197, "energy_above_hull_meV_per_atom": 56, "cohesive_energy_eV_per_atom": 4.34, "band_gap_eV": 0.0, "states_at_fermi_level_per_eV_per_atom": 0.17, "unenhanced_sommerfeld_coefficient_mJ_per_K2_per_mol_of_atoms": 0.4, "density_g_per_cm3": 7.44, "volume_Å3_per_atom": 29.9, "magnetic_order": "antiferromagnetic", "kind_of_order_is_decided_in_this_method": true, "net_moment_μB_per_formula_unit": 0.0, "formation_energy_with_spin_orbit_eV_per_atom": -1.144, "band_gap_with_spin_orbit_eV": 0.0, "states_at_fermi_level_with_spin_orbit_per_eV_per_atom": 0.17, "dimensions_of_bonding": 3, "is_polar": false, "nearest_neighbours_Å": {"Cr–Se": 2.65, "Np–Se": 2.88, "Tl–Se": 3.25}, "neighbours": {"Tl": "6 Se (2 at 3.25 and 4 at 3.29 Å)", "Cr": "6 Se at 2.65 Å [CrSe₆ octahedron]", "Np": "6 Se at 2.88 Å [NpSe₆ octahedron, angles 81 to 99°]", "Se1": "3 Np at 2.88 Å and 3 Tl at 3.25 Å", "Se2": "1 Cr at 2.65 Å, 2 Np at 2.88 Å and 2 Tl at 3.29 Å"}, "lowest_mixture_of_other_formulas": [{"formula": "Np3Se5", "space_group": "Pnma", "share_of_atoms": 0.296, "formation_energy_eV_per_atom": -1.8, "structure_is_from": "the Materials Project"}, {"formula": "Tl4NpSe4", "space_group": "C2/m", "share_of_atoms": 0.267, "formation_energy_eV_per_atom": -0.881, "structure_is_from": "Alexandria"}, {"formula": "TlNpSe2", "space_group": "R-3m", "share_of_atoms": 0.237, "formation_energy_eV_per_atom": -1.367, "structure_is_from": "OQMD"}, {"formula": "TlCr3Se5", "space_group": "C2/m", "share_of_atoms": 0.2, "formation_energy_eV_per_atom": -0.804, "structure_is_from": "the Materials Project"}], "energy_above_that_mixture_meV_per_atom": 56}, "notes_on_the_results": {"notes": ["Through its 6 Se, Tl shares edges with 4 Tl, 2 Cr and 4 Np, and corners with 6 Np. Through its 6 Se, Cr shares edges with 6 Tl and 6 Np. Through its 6 Se, Np shares edges with 4 Tl, 2 Cr and 4 Np, and corners with 6 Tl.", "The formation energy is relative to hcp Tl, antiferromagnetic bcc Cr, α-Np and trigonal Se.", "The Cr ions lie on a symmetry axis and, by a rough count from the net moment, may have their d level partly filled, and no run started from a Jahn–Teller distortion that alternates from ion to ion. So r²SCAN+rVV10 could have missed a gap that needs such a distortion, or an order of the orbitals or charges."]}, "run_times": {"relaxation_and_ground_state": ["The learned potential PET-OMat, first guess at the structure, which DFT may not use (15 atoms): 9 s on 4 vCPUs (Intel Xeon).", "r²SCAN+rVV10 single point (15 atoms, 25 k-points, spin-polarised): 3.9 min on 4 vCPUs (Intel Xeon).", "r²SCAN+rVV10 single point, 9 runs (spin-polarised, light settings): from 58 s (15 atoms, 128 k-points) to 60 min (30 atoms, 64 k-points) on 16 vCPUs, summing to 81 min.", "r²SCAN+rVV10 relaxation, 4 runs (spin-polarised): from 5.0 min (15 atoms, 6×6×6 k-mesh, 2 steps) to 15 min (30 atoms, 49 k-points, 5 steps) on 16 vCPUs (Intel Xeon), summing to 37 min.", "r²SCAN+rVV10 single point with band energies (30 atoms, 108 k-points, bands at 35 k-points, spin-polarised): 3.9 min on 16 vCPUs (AMD EPYC).", "r²SCAN+rVV10 single point with density of states (30 atoms, 25 k-points, 200-point k-mesh for the density of states, spin-polarised): 5.5 min on 16 vCPUs (Intel Xeon).", "r²SCAN+rVV10+SOC single point with density of states (30 atoms, 25 k-points, 200-point k-mesh for the density of states): 44 min on 16 vCPUs (Intel Xeon).", "Together these used 46 vCPU-hours."]}}